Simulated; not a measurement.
{"material": "amorphous SiO₂/largely crystalline HfO₂ with an oxide layer of 50% Mo and 50% Y", "family": "dipole layers between amorphous silica and largely crystalline hafnia", "design": {"dopant": "Y", "codopant": "Mo", "share": 50}, "added_cations_1e14_per_cm2": {"Mo": 3.63, "Y": 3.63}, "method": "Learned potentials made this structure. NEP89 quenched the two films, and PET-MAD relaxed them, and then, with every mass set to 25 u, melted the middle of the stack at 5000 K, held it at 3200 K for 4.5 ps, cooled it to 1400 K in 9 ps and then to 100 K, and relaxed it. r²SCAN at 500 eV (PAW, Γ point, dipole correction) then relaxed it for up to 12 steps, towards 0.12 eV/Å. Atoms tagged 0 stayed where the potentials put them, and those tagged 2 moved as one body. The undoped stacks' and crystalline oxides' values were calculated beforehand in the DFT code, with the same PAW files. A threshold shift is the vacuum step of a blank, which is the same stack with a layer of HfO₂, less this stack's.", "check_against_measurements": "This method missed its check: for six elements, differences between mean shifts were 0.32 V off, where 0.25 was allowed and predicting no change gives 0.44. That supports a large change's direction, and not its size. The other quantities are unchecked. No measured shift was compared for Mo. Measured with Y alone, in other stacks: −0.14 V for 0.1 nm of its oxide, and −0.22 V for 0.7 nm (Zheng et al., IEEE Transactions on Electron Devices, 2022).", "limits": "There is no silicon channel, gate metal or fixed charge, and the layer was put at the interface by hand. The potentials have no explicit long-range electrostatics. PET-MAD's energies favour large dipoles more than r²SCAN's do, so it probably exaggerates differences between layers. The slab's free faces can set its gap. The melt's height is fixed by an assumed volume for each oxide, which the added thickness mostly repeats.", "note": "This is one small glass. Its step scatters from glass to glass by 0.6 to 1.2 V, depending on the layer, so only the mean of many is a prediction. A state's shares are as the DFT code divides it among the atoms, and another division would give other shares.", "zero_of_the_shifts": "The blank only adds HfO₂ to HfO₂, which should shift nothing, yet its vacuum step lies 0.26 ± 0.05 V from that of the stack with no layer, for an unknown cause. So the zero of these shifts is unsure by about that much, and those from the blank were mostly more negative than the measured ones. This layer's mean shift is negative from the blank and positive from the stack with no layer, so the calculation doesn't show which way it moves a threshold.", "threshold_shift_of_all_cells_V": {"mean": -0.226, "standard_error": 0.074, "cells": 128, "mean_from_the_stack_with_no_layer": 0.039}, "r2SCAN": {"vacuum_step_hafnia_less_silica_eV": -0.99, "slab_gap_eV": 2.072, "highest_filled_state_shares": {"O": 0.94, "Si": 0.0, "Hf": 0.04, "Y": 0.01, "Mo": 0.01}, "lowest_empty_state_shares": {"O": 0.34, "Si": 0.0, "Hf": 0.02, "Y": 0.01, "Mo": 0.62}, "threshold_shift_V": -0.276, "largest_force_left_eV_per_angstrom": 0.108, "dopants": {"Mo": {"effective_coordination_number": 4.07, "oxygen_bond_angstrom": 1.797, "share_of_its_oxygens_on_Si": 0.11, "share_of_its_oxygens_on_Hf": 0.44}, "Y": {"effective_coordination_number": 5.56, "oxygen_bond_angstrom": 2.255, "share_of_its_oxygens_on_Si": 0.42, "share_of_its_oxygens_on_Hf": 0.26}}, "Si_O_Si_bridges": 44, "oxygens_on_one_Si": 8, "O_O_bonds": 0}, "structure_from_the_learned_potentials": {"cell_angstrom": [10.5, 10.5, 30.0], "elements": "O O Si O O O O O O Si Si O Si Si Si O O O Si O O O Si O O O Si Si O O Si O O O Si O Si O O Si O O O O O Si O Si O Si Si O O Si Si Si O O O O O Si O O O O Si Si O O O O Hf O O Hf Hf O O Hf O O O Hf O O O O O O O O O Hf O O O Hf Hf O O Hf O Hf O O Hf O Hf O Hf O O O Hf O Hf Hf O O O O O Hf Hf O Hf Hf Hf Hf O O O O O O Hf O O O O Hf O O O O Y O O O Y Mo O O O O Mo O Y O O O Y O O O O Mo Mo O", "tags": "01111011100000101111101111100001011011100010001001100011011011101101010121122121111122211211222211222111122221212111122222112112111111221122222211111111111111111111111111", "positions_angstrom": [[4.499, 5.243, 8.048], [2.167, 2.74, 9.562], [9.092, 5.748, 12.439], [6.149, 9.234, 14.141], [3.03, 8.389, 12.111], [5.368, 9.921, 7.878], [0.03, 5.312, 11.877], [9.545, 0.124, 10.475], [8.015, 6.033, 11.258], [0.792, 3.009, 8.698], [7.914, 2.068, 6.424], [8.447, 5.785, 8.557], [2.76, 0.124, 5.684], [0.438, 2.083, 5.913], [7.901, 6.686, 9.792], [2.792, 8.955, 5.27], [3.729, 5.916, 12.935], [8.771, 8.092, 9.897], [3.065, 7.343, 13.361], [5.995, 6.859, 15.185], [10.36, 8.84, 12.117], [0.823, 3.657, 5.529], [3.814, 8.575, 10.73], [5.996, 1.108, 9.881], [7.698, 9.203, 11.9], [9.038, 2.31, 12.006], [2.491, 2.319, 11.08], [3.788, 9.513, 8.071], [1.086, 4.467, 7.98], [6.609, 2.054, 5.419], [2.963, 7.455, 6.101], [3.918, 7.137, 10.033], [4.731, 3.863, 5.794], [3.72, 1.283, 11.257], [4.876, 5.94, 9.509], [4.02, 1.155, 5.265], [4.246, 4.52, 12.206], [9.294, 9.098, 17.202], [5.134, 9.446, 11.14], [8.201, 5.135, 7.1], [9.337, 1.757, 5.671], [6.716, 5.608, 6.531], [1.016, 1.747, 11.626], [8.079, 3.522, 7.128], [2.84, 0.066, 7.303], [6.01, 0.874, 8.293], [6.309, 6.722, 9.465], [5.057, 2.26, 5.951], [9.622, 5.495, 6.33], [9.949, 1.631, 10.909], [5.17, 0.572, 11.164], [3.342, 8.028, 7.578], [1.396, 0.926, 5.223], [5.08, 5.308, 6.519], [0.062, 7.974, 13.493], [5.33, 8.357, 15.256], [7.493, 1.018, 7.614], [10.492, 8.899, 14.897], [5.508, 9.039, 16.745], [1.676, 6.366, 6.118], [4.711, 4.806, 10.65], [7.022, 10.07, 13.083], [10.039, 2.67, 9.65], [4.261, 6.503, 5.72], [3.218, 9.571, 9.595], [8.604, 4.524, 13.35], [0.707, 5.04, 6.467], [9.108, 9.169, 11.093], [0.707, 1.94, 7.496], [5.408, 3.72, 12.924], [5.08, 1.998, 7.564], [6.092, 0.834, 12.486], [9.065, 4.665, 23.238], [6.982, 3.958, 15.417], [7.325, 8.042, 19.16], [3.814, 2.078, 24.343], [7.314, 2.079, 24.345], [1.932, 9.069, 17.136], [5.563, 6.027, 24.718], [2.111, 8.865, 19.462], [2.147, 10.132, 21.108], [8.835, 10.194, 20.839], [2.058, 4.931, 21.135], [9.173, 8.892, 19.32], [0.31, 8.801, 22.962], [9.066, 3.223, 24.767], [3.813, 8.8, 22.959], [0.578, 1.187, 16.388], [0.668, 6.6, 16.31], [3.818, 6.079, 22.759], [9.15, 4.949, 21.15], [2.019, 7.426, 20.849], [7.308, 8.799, 22.96], [9.058, 9.913, 23.245], [7.312, 6.081, 22.759], [9.059, 0.779, 24.717], [7.463, 2.578, 19.133], [0.359, 6.232, 20.656], [5.561, 9.917, 23.248], [7.318, 3.55, 22.951], [2.063, 3.22, 24.761], [0.292, 1.105, 20.687], [5.451, 2.264, 20.643], [5.77, 3.88, 19.242], [9.214, 7.466, 20.748], [0.314, 6.081, 22.758], [5.566, 4.667, 23.236], [5.562, 0.782, 24.724], [0.31, 7.324, 24.348], [6.536, 0.115, 18.67], [3.812, 7.325, 24.348], [8.261, 6.153, 16.736], [9.058, 8.469, 24.772], [5.54, 7.454, 20.819], [9.142, 3.681, 19.494], [2.03, 2.216, 21.038], [7.343, 6.455, 20.669], [0.312, 2.077, 24.342], [2.061, 6.025, 24.714], [3.816, 3.549, 22.95], [2.062, 0.778, 24.715], [0.31, 0.83, 22.758], [9.672, 2.38, 14.798], [7.212, 1.175, 20.585], [7.308, 7.324, 24.349], [0.383, 4.94, 19.174], [2.026, 3.612, 19.463], [2.061, 9.912, 23.243], [5.437, 8.85, 19.3], [3.828, 6.232, 20.618], [5.542, 10.158, 21.001], [7.492, 5.065, 19.271], [0.287, 2.414, 19.189], [0.435, 10.184, 19.231], [3.819, 0.83, 22.76], [2.061, 8.468, 24.77], [3.761, 1.065, 20.629], [9.035, 2.203, 20.989], [7.309, 0.83, 22.761], [0.314, 3.55, 22.948], [5.559, 8.472, 24.777], [2.065, 4.664, 23.236], [9.062, 6.027, 24.716], [5.564, 3.225, 24.763], [3.83, 8.057, 14.626], [5.68, 5.177, 17.537], [9.275, 0.297, 15.537], [5.503, 2.405, 17.615], [3.702, 10.18, 19.0], [2.812, 3.593, 12.064], [0.206, 3.556, 13.058], [0.418, 8.185, 16.757], [1.826, 3.208, 17.232], [0.888, 4.262, 15.017], [5.633, 4.974, 21.059], [0.374, 7.706, 18.744], [0.262, 3.143, 16.239], [1.477, 7.215, 13.675], [2.502, 0.978, 17.331], [4.276, 0.722, 16.071], [3.322, 2.123, 18.958], [3.776, 7.641, 19.058], [7.34, 2.791, 13.517], [9.465, 3.702, 17.269], [3.798, 4.717, 19.277], [8.203, 0.408, 13.73], [9.27, 7.013, 13.487], [6.783, 5.518, 16.193], [5.8, 0.8, 17.021], [7.179, 1.029, 15.983]]}, "structure_after_r2SCAN": {"cell_angstrom": [10.5, 10.5, 30.0], "elements": "O O Si O O O O O O Si Si O Si Si Si O O O Si O O O Si O O O Si Si O O Si O O O Si O Si O O Si O O O O O Si O Si O Si Si O O Si Si Si O O O O O Si O O O O Si Si O O O O Hf O O Hf Hf O O Hf O O O Hf O O O O O O O O O Hf O O O Hf Hf O O Hf O Hf O O Hf O Hf O Hf O O O Hf O Hf Hf O O O O O Hf Hf O Hf Hf Hf Hf O O O O O O Hf O O O O Hf O O O O Y O O O Y Mo O O O O Mo O Y O O O Y O O O O Mo Mo O", "tags": "01111011100000101111101111100001011011100010001001100011011011101101010121122121111122211211222211222111122221212111122222112112111111221122222211111111111111111111111111", "positions_angstrom": [[4.499, 5.243, 8.048], [2.154, 2.723, 9.564], [9.041, 5.598, 12.447], [6.084, 9.036, 14.118], [2.941, 8.314, 12.082], [5.368, 9.921, 7.878], [-0.016, 5.135, 11.928], [9.529, 0.047, 10.462], [7.998, 5.898, 11.245], [0.792, 3.009, 8.698], [7.914, 2.068, 6.424], [8.447, 5.785, 8.557], [2.76, 0.124, 5.684], [0.438, 2.083, 5.913], [7.881, 6.626, 9.818], [2.792, 8.955, 5.27], [3.66, 5.846, 12.903], [8.753, 8.019, 9.949], [2.973, 7.257, 13.326], [5.847, 6.648, 15.187], [10.274, 8.793, 12.192], [0.823, 3.657, 5.529], [3.741, 8.52, 10.713], [5.97, 1.056, 9.893], [7.631, 9.157, 11.885], [8.991, 2.184, 12.0], [2.454, 2.265, 11.075], [3.788, 9.513, 8.071], [1.086, 4.467, 7.98], [6.609, 2.054, 5.419], [2.963, 7.455, 6.101], [3.875, 7.093, 10.01], [4.731, 3.863, 5.794], [3.671, 1.212, 11.227], [4.854, 5.905, 9.52], [4.02, 1.155, 5.265], [4.198, 4.455, 12.19], [9.111, 8.86, 17.252], [5.074, 9.366, 11.126], [8.201, 5.135, 7.1], [9.337, 1.757, 5.671], [6.716, 5.608, 6.531], [0.983, 1.678, 11.611], [8.079, 3.522, 7.128], [2.84, 0.066, 7.303], [6.01, 0.874, 8.293], [6.288, 6.682, 9.502], [5.057, 2.26, 5.951], [9.622, 5.495, 6.33], [9.923, 1.564, 10.886], [5.115, 0.493, 11.157], [3.342, 8.028, 7.578], [1.396, 0.926, 5.223], [5.08, 5.308, 6.519], [-0.039, 7.866, 13.531], [5.236, 8.171, 15.233], [7.493, 1.018, 7.614], [10.342, 8.728, 14.962], [5.402, 8.818, 16.722], [1.676, 6.366, 6.118], [4.671, 4.757, 10.64], [6.924, 9.953, 13.099], [10.035, 2.626, 9.643], [4.261, 6.503, 5.72], [3.18, 9.543, 9.581], [8.528, 4.391, 13.369], [0.707, 5.04, 6.467], [9.064, 9.12, 11.122], [0.707, 1.94, 7.496], [5.361, 3.651, 12.902], [5.08, 1.998, 7.564], [5.987, 0.722, 12.517], [8.89, 4.364, 23.297], [6.838, 3.745, 15.428], [7.14, 7.75, 19.226], [3.639, 1.777, 24.402], [7.139, 1.778, 24.404], [1.772, 8.809, 17.192], [5.388, 5.726, 24.777], [1.936, 8.576, 19.512], [1.98, 9.833, 21.16], [8.654, 9.91, 20.881], [1.884, 4.643, 21.191], [8.984, 8.603, 19.368], [0.135, 8.501, 23.021], [8.892, 2.922, 24.826], [3.638, 8.5, 23.018], [0.404, 0.976, 16.429], [0.458, 6.384, 16.334], [3.643, 5.778, 22.818], [8.979, 4.66, 21.204], [1.835, 7.139, 20.894], [7.133, 8.499, 23.019], [8.883, 9.613, 23.304], [7.137, 5.78, 22.818], [8.884, 0.478, 24.776], [7.299, 2.286, 19.188], [0.178, 5.946, 20.722], [5.386, 9.616, 23.307], [7.143, 3.25, 23.01], [1.888, 2.92, 24.82], [0.116, 0.82, 20.744], [5.276, 1.977, 20.691], [5.599, 3.6, 19.286], [9.038, 7.187, 20.804], [0.139, 5.781, 22.817], [5.391, 4.366, 23.295], [5.388, 0.481, 24.783], [0.136, 7.023, 24.407], [6.349, -0.168, 18.729], [3.637, 7.024, 24.407], [8.049, 5.905, 16.817], [8.883, 8.168, 24.831], [5.363, 7.166, 20.898], [8.972, 3.393, 19.544], [1.852, 1.932, 21.103], [7.17, 6.165, 20.732], [0.137, 1.777, 24.401], [1.887, 5.724, 24.773], [3.641, 3.248, 23.008], [1.887, 0.478, 24.774], [0.135, 0.529, 22.817], [9.538, 2.198, 14.84], [7.039, 0.897, 20.647], [7.134, 7.024, 24.408], [0.213, 4.665, 19.234], [1.854, 3.331, 19.523], [1.887, 9.612, 23.302], [5.267, 8.563, 19.4], [3.652, 5.943, 20.677], [5.369, 9.872, 21.073], [7.315, 4.779, 19.332], [0.116, 2.123, 19.246], [0.266, 9.902, 19.289], [3.645, 0.529, 22.82], [1.887, 8.167, 24.83], [3.585, 0.776, 20.69], [8.864, 1.922, 21.051], [7.134, 0.53, 22.82], [0.139, 3.25, 23.006], [5.384, 8.171, 24.836], [1.891, 4.364, 23.295], [8.887, 5.726, 24.775], [5.39, 2.924, 24.822], [3.739, 7.952, 14.59], [5.509, 4.913, 17.574], [9.092, 0.107, 15.611], [5.332, 2.134, 17.695], [3.535, 9.89, 19.059], [2.786, 3.518, 12.065], [0.111, 3.392, 13.133], [0.237, 7.966, 16.815], [1.652, 2.958, 17.312], [0.758, 4.063, 15.102], [5.461, 4.687, 21.114], [0.181, 7.435, 18.78], [0.107, 2.932, 16.3], [1.392, 7.132, 13.666], [2.303, 0.706, 17.406], [4.078, 0.46, 16.163], [3.146, 1.836, 19.023], [3.614, 7.354, 19.128], [7.255, 2.666, 13.52], [9.293, 3.461, 17.332], [3.63, 4.432, 19.338], [8.082, 0.296, 13.778], [9.194, 6.879, 13.47], [6.587, 5.291, 16.223], [5.62, 0.528, 17.086], [6.986, 0.787, 16.04]]}, "run_times": ["melt and quench of 2 cells with the learned potential PET-MAD, 64 runs (170 atoms): 2,051 to 5,493 s each on 4 vCPUs (AMD EPYC, Intel Xeon).", "r²SCAN relaxation, 128 runs (170 atoms): 131 to 1,350 s each on 16 vCPUs (AMD EPYC, Intel Xeon).", "HSE06 single point, 4 runs (170 atoms): 487 to 845 s each on 16 vCPUs (AMD EPYC, Intel Xeon)."]}